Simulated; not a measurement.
{"formula": "Ca2MgWN4", "space_group": "Pmn2_1", "property": "effective masses", "method": {"name": "r²SCAN without spin–orbit coupling or phonons, as the bare bands' conductivity masses, averaged over each edge's carriers at 300 K", "program": "The DFT code and BoltzTraP2 26.3.1", "known_error": "In our tests against HSE06 with spin–orbit coupling, r²SCAN's mean masses were 8% off for the electrons of 12 semiconductors and 13% off for the holes of nine, which were mostly too light."}, "notes": ["A carrier's mass is the harmonic mean over directions.", "The distance to the next band is the least at one k-point, among the states within 0.1 eV of the edge.", "Coordinates of k are in the reciprocal axes of the conventional cell.", "The remaining notes are on the crystal's structure and ground state.", "The gap in r²SCAN is typically 20 to 30% too narrow, by our tests."], "structure": {"cell": {"a": 7.071, "b": 6.418, "c": 5.427}, "sites": [["Ca", "4b", 0.2471, 0.1762, 0], ["Mg", "2a", 0, 0.3476, 0.4828], ["W", "2a", 0, 0.6616, 0.9754], ["N", "2a", 0, 0.3936, 0.104], ["N", "2a", 0, 0.6379, 0.6376], ["N", "4b", 0.2273, 0.8069, 0.0517]], "relaxed_in": "r²SCAN", "starting_structure": "a calculated one from the Alexandria database"}, "values": {"electron_mass_mₑ": 1.6, "electron_masses_by_direction_mₑ": {"along c": 1.4, "along a": 1.6, "along b": 2.0}, "electron_density_of_states_mass_mₑ": 2.3, "effective_density_of_conduction_states_at_300_K_per_cm3": 8.8e+19, "conduction_bottom_at": "near k = (0, 0.2, 0)", "distance_to_the_next_conduction_band_eV": 0.21, "hole_mass_mₑ": 2.6, "hole_masses_by_direction_mₑ": {"along b": 1.6, "along c": 2.4, "along a": 9.7}, "hole_density_of_states_mass_mₑ": 3.2, "effective_density_of_valence_states_at_300_K_per_cm3": 1.4e+20, "valence_top_at": "zone-boundary point k = (0, 0.5, 0)", "distance_to_the_next_valence_band_eV": 0.0}, "ground_state": {"method": "r²SCAN", "program": "dft", "energy_above_hull_meV_per_atom": 35, "magnetic_order": "none"}, "run_times": {"this_property": ["r²SCAN single point with band energies, 5 runs (16 atoms, 48 k-points): from 11 s (bands at 54 k-points) to 24 s (bands at 320 k-points) on 16 vCPUs (AMD EPYC), summing to 98 s.", "r²SCAN single point with band energies (16 atoms, 48 k-points, bands at 1 k-point): 11 s on 4 vCPUs (AMD EPYC).", "BoltzTraP2, band interpolation and Boltzmann transport (16 atoms, 7 bands, 508 irreducible k-points): 5 s on 4 vCPUs (AMD EPYC).", "Together these used 27 vCPU-minutes."]}}